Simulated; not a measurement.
{"material": "A free film of polar orthorhombic (Pca2₁) ZrO2 with (101) faces, 12 layers of cations thick, at its crystal's own lattice, with 1 × (F⁻ added on the polarisation's positive face and O replaced by F on its negative one) in the cell", "series": ["A free film of polar orthorhombic (Pca2₁) ZrO2 with (101) faces, at its crystal's own lattice, with 1 × (F⁻ added on the polarisation's positive face and O replaced by F on its negative one) in the cell. What changes is the thickness.", "A free film of polar orthorhombic (Pca2₁) ZrO2 with (101) faces, 12 layers of cations thick, at its crystal's own lattice. What changes is what cancels the polarisation's bound charge.", "A free film of a compound in the phase polar orthorhombic (Pca2₁) with (101) faces, 12 layers of cations thick, at its crystal's own lattice, with 1 × (F⁻ added on the polarisation's positive face and O replaced by F on its negative one) in the cell. What changes is the compound."], "method": "Plane-wave PAW DFT in VASP 6.6.1, with static nuclei and a 600 eV cutoff, on a neutral periodic film of Zr24O47F2 with 14 Å of vacuum and a dipole correction. It was cut from the crystal's r²SCAN+rVV10 structure (indexed on a cell of 5.273, 5.062 and 5.085 Å at 90.0°, 90.0° and 90.0°), with a face of 5.062 × 7.325 Å at 90.0°. Energies are on a 2×1 k-mesh that is shifted off Γ. Levels are on a 2×2 one with Γ, which can miss a band's edge, and so are HSE06's energies, as differences from r²SCAN+rVV10's. One-shot HSE06 is HSE06's energy and levels on r²SCAN+rVV10's orbitals, without self-consistency. There is no vibrational energy, substrate or electrode. The learned potential PET-MAD, with an electrostatic term of ours, relaxed 768 arrangements of a face on 1 cut of the crystal, with the inside held, and then 41 whole films. It also relaxed 2 starts made from the forms that like films take at another thickness or strain, in a smaller cell or in a like compound. With steps from PET-MAD, r²SCAN+rVV10 relaxed 4 structures, and this is the lowest that keeps the phase. The others ended +0.08, +0.27 and +0.28 eV from it. No larger cell was searched, and no other phase unless this film or a like one fell into it. Every atom was free, with no symmetry. The other functionals' values are single points on that structure and on its crystal's. By our own marks, a film keeps its phase if at most a twentieth of its middle layers' bonds break, as few are new, and as vectors they lie within 0.35 Å of the crystal's on average. A bond that moves by over 1.2 Å counts as broken.", "known_errors": ["We have no measured energy for this sort of ending.", "The crystals' ionisation energies in HSE06, one-shot or self-consistent, against 9 from photoemission on oxides and GaN: 7% off on average (our mark is 10%), and 3 are too large in size; the changes between them are 71% off (mark 50%), and 24 of 27 go the right way. This missed our marks.", "A search with twice the effort, from another seed, found a lower form, by over 0.02 J/m², in 3 of 34 films with an ending or moved ions that keep their phase. The largest gain was 0.09 J/m², or 8% of their mean surface energy.", "The records give the forms so found, but a film with no such start may have missed as much.", "In PBEsol, Quantum ESPRESSO's energies for each area differ from VASP's by 1.1% on average, in 82 of our bare films.", "On average over the 319 of our bare ZrO2 films that had both, one-shot HSE06 differs from self-consistent HSE06 by 0.2% in the energy for each area, +0.05 eV (+0.6%) in the ionisation energy and +0.12 eV (+2.4%) in the gap."], "doubts": ["Some of these results are doubtful; see the notes after them."], "thickness_at_the_crystal's_density_nm": 2.2, "r²SCAN+rVV10_phase": "Of the 81 bonds that its middle has as cut, it has broken 0, and it has made 0 new. As vectors they lie 0.03 Å from the crystal's. The coordination there is 6.8. So it keeps its phase.", "energies": {"about": "The film's energy over that of its crystal and the gases, for the area of its two faces, so it's their mean. The cell takes up 2 HF and gives off 1 H2O, as free molecules at 0 K.", "surface_energy_J_per_m2": {"r²SCAN+rVV10": 1.214, "r²SCAN": 0.99, "PBEsol": 0.951, "LDA": 1.153, "one-shot HSE06": 0.926, "spread_as_percent_of_the_main_value": 24}, "the_compound's_usual_phase": "monoclinic (P2₁/c)", "the_film's_energy_over_that_phase's_crystal_and_the_gases_meV_per_cation": {"r²SCAN+rVV10": 268.9, "r²SCAN": 240.9, "PBEsol": 235.7, "LDA": 262.5, "one-shot HSE06": 241.0}, "its_own_crystal's_part_of_that_meV_per_cation": {"r²SCAN+rVV10": 34.8, "r²SCAN": 50.0, "PBEsol": 52.3, "LDA": 40.1, "one-shot HSE06": 62.4}, "energy_of_the_change_from_the_bare_film_eV": {"for": "each pair of charges", "r²SCAN+rVV10": -3.222, "r²SCAN": -3.196, "PBEsol": -2.753, "LDA": -2.683, "one-shot HSE06": -2.908, "methods_agree_on_the_sign": "yes"}}, "r²SCAN+rVV10_stress": {"about": "The film's stress beyond its crystal's, as the mean of its two faces. It's positive where a face would shrink, and x is along the cell's first axis.", "surface_stress_N_per_m": {"xx": 0.4, "yy": 4.95, "xy": -0.56}}, "r²SCAN+rVV10_polarisation": {"the_crystal's_bound_charge_by_formal_charges": "0.91 e on each face of the cell (39 μC/cm²), positive on the bottom", "opposite_charge_of_the_moved_ions_e": 1, "cations'_mean_shift_against_the_anions_along_x_y_and_the_normal_A": {"in_the_crystal": [0.0, -0.201, -0.208], "in_the_film's_middle": [-0.001, -0.208, -0.224]}, "about_that_shift": "The film's is the crystal's, plus the mean change in each middle cation's offset from the centre of the 8 anions that are its nearest in the unstrained crystal.", "that_shift_in_the_middle_along_the_crystal's_as_percent_of_it": 106}, "levels_eV": {"the_top's_vacuum_over_the_bottom's": {"r²SCAN+rVV10": 0.54, "r²SCAN": 0.53, "PBEsol": 0.52, "LDA": 0.53}, "about_the_edges": "Against the vacuum beside each face. The film's own edges are its last filled and first empty levels, wherever in the film they lie. The crystal's edges are those of the bulk, placed by the mean potential at the middle layers' cations, so they leave out surface states and confinement.", "the_film's_own_edges": {"r²SCAN+rVV10": {"top": {"ionisation_energy": 7.37, "electron_affinity": 3.25}, "bottom": {"ionisation_energy": 6.83, "electron_affinity": 2.71}, "gap": 4.12}, "one-shot HSE06": {"top": {"ionisation_energy": 8.11, "electron_affinity": 2.81}, "bottom": {"ionisation_energy": 7.57, "electron_affinity": 2.28}, "gap": 5.29}}, "the_crystal's_edges": {"r²SCAN+rVV10": {"top": {"ionisation_energy": 7.38, "electron_affinity": 2.99}, "bottom": {"ionisation_energy": 6.84, "electron_affinity": 2.46}, "gap": 4.38}, "one-shot HSE06": {"top": {"ionisation_energy": 8.12, "electron_affinity": 2.52}, "bottom": {"ionisation_energy": 7.59, "electron_affinity": 1.98}, "gap": 5.6}}}, "r²SCAN+rVV10_structure": {"about": "Coordinations are Hoppe's effective ones, with their weighted bond lengths. An anion's charge is Bader's, with its hydrogens'. A face's anions are those down to 1.2 Å under its outer layer of cations.", "space_group_within_0.05_A": "P1", "its_cut_leaves_two_like_faces": false, "the_crystal": {"coordination": 6.8, "bond_A": 2.148, "bader_charge_e": 2.68, "anions": ["4 O on 3 cations at 2.12 Å, -1.33 e", "4 O on 4 cations at 2.19 Å, -1.35 e"]}, "layers_of_cations_from_the_top": {"coordination": [5.1, 6.5, 6.7, 6.6, 6.7, 6.8, 6.8, 6.8, 6.7, 6.8, 6.6, 5.1], "bond_A": [2.06, 2.144, 2.147, 2.144, 2.147, 2.148, 2.148, 2.15, 2.151, 2.16, 2.169, 2.074], "bader_charge_e": [2.64, 2.68, 2.68, 2.68, 2.68, 2.68, 2.68, 2.68, 2.68, 2.68, 2.67, 2.63]}, "spacings_between_them_A": [1.655, 1.937, 1.8, 1.842, 1.825, 1.831, 1.822, 1.825, 1.836, 1.837, 1.676], "their_changes_from_the_crystal's_percent": [-9.6, 5.8, -1.6, 0.7, -0.3, 0.1, -0.4, -0.3, 0.3, 0.4, -8.4], "each_face's_anions_and_any_foreign_ones_inside": {"top": ["1 F on 1 cation at 1.92 Å, -0.71 e", "4 O on 3 cations at 2.13 Å, -1.32 e"], "bottom": ["1 F on 2 cations at 2.25 Å, -0.78 e", "1 O on 2 cations at 2.03 Å, -1.27 e", "3 O on 3 cations at 2.17 Å, -1.32 e"]}, "cell_A": [[5.062, 0.0, 0.0], [0.0, 7.325, 0.0], [0.0, 0.0, 36.9]], "fractional_positions": {"F": "0.8065 0.1844 0.8097; 0.8893 0.1406 0.2021", "O": "0.4892 0.4672 0.7618; 0.9757 0.4990 0.7559; 0.5534 0.9656 0.7554; 0.0625 0.1730 0.7323; 0.9507 0.7929 0.7101; 0.4501 0.6950 0.7087; 0.5202 0.2301 0.7069; 0.9295 0.4483 0.6799; 0.5495 0.9550 0.6621; 0.0723 0.0685 0.6597; 0.4682 0.4749 0.6557; 0.0693 0.7108 0.6314; 0.4615 0.2091 0.6112; 0.9328 0.3290 0.6087; 0.5382 0.7338 0.6076; 0.9312 0.9710 0.5826; 0.5405 0.4697 0.5618; 0.0709 0.5935 0.5591; 0.4629 0.9887 0.5579; 0.0728 0.2306 0.5332; 0.4615 0.7288 0.5119; 0.9285 0.8550 0.5097; 0.5401 0.2473 0.5083; 0.9288 0.4902 0.4837; 0.5400 0.9885 0.4621; 0.0744 0.1159 0.4602; 0.4619 0.5058 0.4589; 0.0743 0.7506 0.4347; 0.4610 0.2482 0.4123; 0.9254 0.3764 0.4105; 0.5390 0.7644 0.4094; 0.9190 0.0119 0.3866; 0.5420 0.5054 0.3626; 0.0804 0.6423 0.3621; 0.4568 0.0260 0.3593; 0.0900 0.2706 0.3380; 0.9159 0.9150 0.3142; 0.4608 0.7735 0.3136; 0.5496 0.2795 0.3073; 0.9114 0.5422 0.2928; 0.0798 0.1974 0.2654; 0.4466 0.5550 0.2624; 0.5494 0.0280 0.2577; 0.1035 0.8369 0.2481; 0.8683 0.5379 0.2218; 0.4102 0.3159 0.2109; 0.3639 0.8180 0.1903", "Zr": "0.7340 0.2417 0.7599; 0.7042 0.7042 0.7506; 0.2392 0.4397 0.7145; 0.2804 0.9740 0.7063; 0.7350 0.6934 0.6605; 0.7311 0.2283 0.6554; 0.2650 0.9545 0.6123; 0.2680 0.4841 0.6059; 0.7339 0.2116 0.5622; 0.7337 0.7445 0.5562; 0.2675 0.4711 0.5129; 0.2685 0.0038 0.5066; 0.7340 0.7305 0.4634; 0.7332 0.2626 0.4569; 0.2672 0.9908 0.4136; 0.2670 0.5212 0.4078; 0.7357 0.2470 0.3635; 0.7323 0.7833 0.3590; 0.2708 0.5054 0.3162; 0.2707 0.0454 0.3068; 0.7535 0.7672 0.2696; 0.7236 0.3157 0.2539; 0.2568 0.0520 0.2171; 0.2468 0.5906 0.2156"}}, "notes_on_the_results": {"doubts": ["The bare film leaves this phase, so the energy of the change from it includes that, and is only rough. "]}, "run_times": ["a crystal's r²SCAN+rVV10 relaxation in VASP, with steps from PET-MAD, 2 runs (12 atoms): 274 to 1,361 s each on 16 vCPUs (AMD EPYC).", "a search of the faces with the learned potential PET-MAD, 5 runs (72 to 73 atoms): 205 to 495 s each on 16 vCPUs (AMD EPYC, Intel Xeon).", "a film's r²SCAN+rVV10 relaxation in VASP, with steps from PET-MAD, 32 runs (72 to 73 atoms): 659 to 6,492 s each on 16 vCPUs (AMD EPYC, Intel Xeon).", "relaxations with the learned potential PET-MAD, 5 runs (72 to 73 atoms): 29 to 191 s each on 8 vCPUs (AMD EPYC, Intel Xeon).", "a film's single points in VASP, in r²SCAN+rVV10, r²SCAN, PBEsol and the LDA, with Bader's charges by critic2, 2 runs (72 to 73 atoms): 1,277 to 1,325 s each on 16 vCPUs (AMD EPYC).", "a film's one-shot HSE06 single point in VASP, after one in r²SCAN+rVV10 (73 atoms): 1,404 s on 32 vCPUs (AMD EPYC).", "a crystal's single points in VASP, in r²SCAN+rVV10, r²SCAN, PBEsol and the LDA, with Bader's charges by critic2 (12 atoms): 180 s on 8 vCPUs (AMD EPYC).", "a crystal's one-shot HSE06 single point in VASP, after one in r²SCAN+rVV10, 3 runs (12 atoms): 143 to 197 s each on 8 vCPUs (AMD EPYC, Intel Xeon).", "a crystal's single points in VASP, in r²SCAN+rVV10, r²SCAN, PBEsol and the LDA, with Bader's charges by critic2, 2 runs (12 atoms): 179 to 240 s each on 16 vCPUs (AMD EPYC).", "a film's one-shot HSE06 single point in VASP, after one in r²SCAN+rVV10 (72 atoms): 1,826 s on 16 vCPUs (Intel Xeon).", "a molecule's r²SCAN+rVV10 relaxation in VASP, and its single points in the other functionals, 2 runs (2 to 3 atoms): 457 to 496 s each on 16 vCPUs (AMD EPYC)."]}